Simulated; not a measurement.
{"formula": "Sm2MoO6", "space_group": "C2/c", "property": "relaxed structure and formation energy", "method": {"name": "r²SCAN", "program": "our DFT code", "known_error": "On compounds of trivalent lanthanides with 4f in the core in our tests, it missed measured volumes by 1.5% and five formation enthalpies by 0.1 eV per atom on average. Its competing phases and elements may have used one too. Put on one zero, their energies agreed within 0.13 meV per atom in nine of ten, but about one magnetic run in fifty ended in another state."}, "notes": ["A learned potential took the relaxation's first steps, and DFT finished it. No distortion of lower symmetry was looked for, except any that an order of spins or orbitals brings, so the crystal may be unstable against one.", "The hull is built from a list of measured and predicted phases of these elements, in the same method. Most of those were relaxed by a learned potential and then loosely by DFT, which in a few left the potential's cell as it was.", "A label such as Sm1 counts that element's sites, in the structure's order.", "The formation energy is relative to rhombohedral Sm, bcc Mo and O₂ molecules.", "Sm is calculated as trivalent, with its 4f electrons held in the core, so their moment and levels are left out. Its PAW file is pslibrary's, regenerated with an added f projector that was set by agreement with VASP.", "Holding 4f in the core leaves false steps in formation energy from one lanthanide to the next. In our tests against measurement, and relative to La₂O₃, the sesquioxides in plain r²SCAN are bound too weakly by 0.4 eV for each Pr, 0.25 for Nd and 0.1 for Sm, and too strongly by up to 0.1 for Tb to Er and 0.2 for Tm. Gd's and Lu's, with 4f in the valence, are 0.15 and 0.2 too weak on that scale. The steps are smaller in alloys. The energy above the hull mostly cancels these steps. A frozen 4f shell overstates the lanthanides' contraction. In our r²SCAN tests against measured cells, insulators' volumes were typically 2% too large with Pr or Nd and 1 to 2% too small with Dy to Tm, against 0.5% too large with Y, La or Lu. Sm's empty 4f level may really lie below the conduction band, and narrow the gap.", "The gap in r²SCAN is usually too narrow, unless a real 4f level lies inside it."], "values": {"formation_energy_eV_per_atom": -3.172, "energy_above_hull_meV_per_atom": 0, "band_gap_eV": 2.43, "gap_is_direct": false, "least_direct_gap_eV": 2.46, "density_g_per_cm3": 6.73, "volume_Å3_per_atom": 13.51, "magnetic_order_without_4f_moments": "none", "dimensions_of_bonding": 3, "is_polar": false, "nearest_neighbours_Å": {"Mo–O": 1.79, "Sm–O": 2.23}, "neighbours": {"Sm1": "8 O (6 at 2.28 to 2.43 and 2 at 2.80 Å) [distorted SmO₈ cube]", "Sm2 and Sm3": "8 O at 2.23 to 2.72 Å", "Mo": "5 O (4 at 1.79 to 1.82 and 1 at 2.20 Å) [distorted MoO₅ trigonal bipyramid]", "O1": "1 Mo at 2.20 Å and 3 Sm (1 at 2.27, 1 at 2.33 and 1 at 2.36 Å)", "O2, O5 and O6": "1 Mo at 1.79 to 1.82 Å and 2 Sm at 2.43 to 2.62 Å", "O3": "4 Sm at 2.23 to 2.43 Å", "O4": "1 Mo at 1.81 Å and 3 Sm (1 at 2.50, 1 at 2.72 and 1 at 2.80 Å)"}, "shortest_distances_of_other_pairs_Å": {"Sm–Mo": 3.48, "Sm–Sm": 3.69, "Mo–Mo": 3.91}, "lowest_mixture_of_other_formulas": [{"formula": "Sm6MoO12", "space_group": "R-3", "share_of_atoms": 0.528, "formation_energy_eV_per_atom": -3.46, "structure_is_from": "Alexandria"}, {"formula": "Sm2Mo3O12", "space_group": "C2/c", "share_of_atoms": 0.472, "formation_energy_eV_per_atom": -2.724, "structure_is_from": "the Materials Project"}], "energy_above_that_mixture_meV_per_atom": -59}, "structure": {"cell": {"a": 16.617, "b": 11.277, "c": 5.465, "beta": 108.17}, "sites": [["Sm", "4e", 0, 0.1098, 0.25], ["Sm", "4e", 0, 0.6336, 0.25], ["Sm", "8f", 0.1703, 0.1167, 0.8813], ["Mo", "8f", 0.1537, 0.3577, 0.4392], ["O", "8f", 0.0742, 0.2379, 0.5849], ["O", "8f", 0.0808, 0.4659, 0.4824], ["O", "8f", 0.0923, 0.017, 0.0795], ["O", "8f", 0.1063, 0.2796, 0.1388], ["O", "8f", 0.2276, 0.2981, 0.7337], ["O", "8f", 0.2325, 0.4457, 0.3618]], "relaxed_in": "r²SCAN", "before_relaxation": {"source": "a calculated one from the Materials Project", "space_group": "C2/c", "cell": {"a": 16.615, "b": 11.277, "c": 5.467, "beta": 108.17}, "sites": [["Sm", "4e", 0, 0.1098, 0.25], ["Sm", "4e", 0, 0.6338, 0.25], ["Sm", "8f", 0.1703, 0.1167, 0.8814], ["Mo", "8f", 0.1538, 0.3576, 0.439], ["O", "8f", 0.0742, 0.2376, 0.5853], ["O", "8f", 0.0808, 0.4657, 0.4821], ["O", "8f", 0.0924, 0.0171, 0.0793], ["O", "8f", 0.1062, 0.2796, 0.1387], ["O", "8f", 0.2277, 0.2979, 0.7334], ["O", "8f", 0.2323, 0.4459, 0.3614]]}}, "notes_on_the_results": {"notes": ["Through its 8 O, Sm1 shares edges with 10 Sm and 2 Mo. Through its 8 O, Sm2 shares edges with 6 Sm and 2 Mo, and corners with 4 Mo. Through its 8 O, Sm3 shares edges with 7 Sm and 1 Mo, and corners with 4 Mo. Through its 5 O, Mo shares edges with 3 Sm, and corners with 6 Sm.", "Another structure of this formula, one built by analogy with a form of Pr₂MoO₆, in space group I4_1/acd, lies 7 meV per atom above the crystal.", "The relaxed crystal is itself among the listed phases, one from the Materials Project, and the Materials Project or the COD lists a sample in its space group.", "No moments survive from a start with parallel spins.", "The band gap is indirect, from Γ to the zone-boundary point k = (0.5, 0.5, −0.5). The least direct gap lies at the zone-boundary point k = (1, 0, 0). Here k is in the reciprocal axes of the conventional cell."]}, "run_times": {"relaxation_and_ground_state": ["The learned potential PET-OMat, first guess at the structure, which DFT may not use (36 atoms): 8 s on 4 vCPUs (AMD EPYC).", "Our DFT code, r²SCAN single point, 2 runs (36 atoms): 19 s (24 k-points, spin-polarised) and 22 s (105 k-points) on 16 vCPUs (AMD EPYC).", "Our DFT code, r²SCAN relaxation (36 atoms, 24 k-points, 7 steps): 20 s on 16 vCPUs (AMD EPYC).", "Our DFT code, r²SCAN single point with band energies, 2 runs (36 atoms, 24 k-points): 19 s (bands at 41 k-points) and 22 s (bands at 53 k-points) on 16 vCPUs (AMD EPYC).", "Together these used 28 vCPU-minutes."]}}